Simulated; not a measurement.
{"formula": "Sr8InSn2", "space_group": "C2/m", "property": "Bader charges", "method": {"name": "r²SCAN, with Bader's analysis of the density", "program": "our DFT code", "known_error": "In our tests on over 100 crystals, our DFT code's and VASP's mean charges of an element differed by 0.01 e in the median, and by about 0.3 e at most, in perchlorates, where our DFT code's match a calculation with all the electrons."}, "notes": ["Sites are numbered by element in the order of the structure's list, and are given only where an element's atoms differ by 0.05 e or more.", "A Bader charge is not an oxidation state: in a salt it's usually smaller, and in an alloy it also counts how the atoms share the space.", "Our own script averages the atoms' charges, and gives any maximum of the density on a bond between two like atoms of a non-metal or metalloid to those atoms.", "The values leave out spin–orbit coupling."], "caution": "Some of these results are doubtful; see the notes after them.", "values": {"mean_charges_e": null}, "structure": {"cell": {"a": 21.107, "b": 5.64, "c": 7.897, "beta": 104.12}, "sites": [["Sr", "4i", 0.0926, 0, 0.4447], ["Sr", "4i", 0.1626, 0, 0.9616], ["Sr", "4i", 0.2905, 0, 0.6882], ["Sr", "4i", 0.4646, 0, 0.2075], ["In", "2a", 0, 0, 0], ["Sn", "4i", 0.3078, 0, 0.2771]], "relaxed_in": "r²SCAN", "starting_structure": "a calculated one from the Alexandria database"}, "ground_state": {"method": "r²SCAN", "program": "our DFT code", "energy_above_hull_meV_per_atom": 60, "magnetic_order": "ferromagnetic", "kind_of_order_is_decided_in_this_method": false}, "notes_on_the_results": {"notes": ["A run for this analysis departs from the ground state's: a moment differs by 0.66 μB. So one of the two isn't converged, or they are in different states. For that reason its figures, which follow, don't count as the crystal's values.", "Bader charges, in e, as each element's mean: Sr +1.05, In −3.11 and Sn −2.66.", "Where an element's atoms differ, their charges by site are: Sr1 +0.82, Sr2 +1.19, Sr3 +1.13 and Sr4 +1.08.", "The atoms' regions have mean volumes, in Å³, of: Sr 29.5, In 82.5 and Sn 68.8.", "The remaining notes are on the crystal's structure and ground state.", "The magnetic order is undecided, since the lowest states are too close to rank with confidence. DFT often gives a metal weak moments that the real one lacks, so this one's may not be real."]}, "run_times": {"this_property": ["Our DFT code, r²SCAN single point with Bader charges, 2 runs (11 atoms, 200 k-points, spin-polarised): 1.8 to 2.1 min each on 16 vCPUs (AMD EPYC)."]}}